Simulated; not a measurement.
{"material": "amorphous Ga₀.₆Ge₀.₄O₁.₇ on GaN", "family": "amorphous insulators on GaN and silicon carbide", "design": {"channel": "GaN", "host": "Ga", "guest": "Ge", "share": 0.4, "nitrogen": 0}, "what": "one cell of amorphous Ga₀.₆Ge₀.₄O₁.₇", "formula": "Ga26Ge17O73", "method": "Quenched from the melt with the learned potential PET-MAD, which also gave the vibrations, and relaxed with its cell in r²SCAN (our DFT code). The gap with vibrations is from one snapshot, so its difference from the gap at rest is noisy. A gap is at Γ. It passes over one filled level for every 20 anions, and up to as many empty ones that are spread over fewer than ten atoms. The optical permittivity is from r²SCAN in VASP.", "check_against_measurements": {"summary": "Barriers for holes were compared with 18 photoemission values from three groups, mostly of simple oxides on GaN. A change of insulator within one group's values was 0.63 eV off, against 1.03 eV for predicting no change, but among the metal oxides alone it was hardly better than predicting no change. Barriers for electrons failed the same check (1.6 eV off, no better than no change), and oxynitrides, the interface's own dipole and the other properties are unchecked.", "properties": {"barrier for holes": {"bar": "missed, with an error in a change of 0.63 eV, where 0.5 was allowed and predicting no change gives 1.03", "least_change_taken_as_resolved": "0.65 eV"}}, "failed": {"barrier for electrons": "an error in a change of 1.63 eV, against a bar of 0.50 and 1.60 for predicting no change"}}, "known_limit": "Against 12 measured cases on GaN and SiC, ten of this method's conduction edges were within about 0.8 eV, as often high as low. MgO's was about 3 eV too low, and that of an oxide of Al and Ti 1.5 eV too high. So a change in the barrier for electrons between insulators was no better than predicting none.", "caveats": ["By our own rule, a cell is partly crystallised if its cations' strongest Bragg peak is over half a perfect crystal's. Glassy ones have 0.15 to 0.4 of it, and some lie between.", "The hybrid's gaps of these glasses can miss those of real films by about 2 eV either way. Silica's is 9.9 eV against a measured 8.9 (Afanas'ev and Stesmans, 2000), and MgO's barriers on GaN are 2.3 eV for holes and 0.1 for electrons, against a measured 1.2 and 2.8 (Supardan and colleagues, 2019)."], "quench_ps": 14.1, "partly_crystallised": false, "density_g_cm3": 4.118, "optical_permittivity_zz": 2.862, "gap_ev": {"r2scan": 3.026, "hse06": 4.205, "dielectric_dependent_pbe0": 5.978, "dielectric_dependent_pbe0_with_vibrations": 5.705}, "cations": {"Ga": {"anions_around": 4.308, "median_bond_angstrom": 1.875}, "Ge": {"anions_around": 4.059, "median_bond_angstrom": 1.749}}, "largest_force_left_ev_angstrom": 0.045, "structure_from_learned_potential": {"lattice_angstrom": [[11.918, 0.0, 0.0], [0.0, 11.918, 0.0], [0.0, 0.0, 11.918]], "sites_fractional": [["O", 0.2454, 0.5058, 0.9523], ["Ge", 0.3279, 0.0918, 0.2022], ["O", 0.0055, 0.4449, 0.5061], ["Ga", 0.9629, 0.4019, 0.8163], ["Ga", 0.7428, 0.3987, 0.7055], ["O", 0.6146, 0.0445, 0.4305], ["O", 0.2932, 0.2726, 0.9705], ["Ga", 0.111, 0.2107, 0.2428], ["Ga", 0.772, 0.8782, 0.3714], ["O", 0.391, 0.6679, 0.4208], ["O", 0.0216, 0.6234, 0.2788], ["O", 0.1256, 0.9088, 0.7434], ["O", 0.4413, 0.4197, 0.0988], ["O", 0.6025, 0.5705, 0.0154], ["Ge", 0.3335, 0.1983, 0.8505], ["O", 0.8637, 0.2928, 0.7568], ["O", 0.7509, 0.1447, 0.5909], ["Ga", 0.9804, 0.9789, 0.1489], ["O", 0.2701, 0.0034, 0.3084], ["O", 0.5966, 0.8588, 0.65], ["O", 0.0506, 0.3445, 0.3128], ["Ge", 0.7311, 0.1358, 0.4424], ["O", 0.1845, 0.3293, 0.5404], ["Ga", 0.5281, 0.979, 0.293], ["O", 0.8271, 0.476, 0.3408], ["O", 0.6544, 0.801, 0.0521], ["Ga", 0.9463, 0.9827, 0.5076], ["Ga", 0.5388, 0.5672, 0.864], ["O", 0.0542, 0.633, 0.0391], ["Ge", 0.9343, 0.7208, 0.566], ["O", 0.2766, 0.0742, 0.7969], ["Ga", 0.0989, 0.4914, 0.2786], ["Ge", 0.1123, 0.4986, 0.0207], ["O", 0.6668, 0.8007, 0.4495], ["O", 0.6382, 0.041, 0.0563], ["Ga", 0.5475, 0.9461, 0.5348], ["O", 0.4694, 0.1054, 0.2349], ["O", 0.5058, 0.9205, 0.9023], ["O", 0.7125, 0.2558, 0.3697], ["O", 0.211, 0.5219, 0.382], ["Ge", 0.4955, 0.5665, 0.4645], ["O", 0.2281, 0.0498, 0.5792], ["Ge", 0.7192, 0.6699, 0.048], ["O", 0.4497, 0.4363, 0.8718], ["Ga", 0.3707, 0.8039, 0.3358], ["O", 0.1855, 0.6799, 0.8086], ["Ga", 0.7828, 0.6193, 0.7929], ["Ga", 0.5875, 0.0466, 0.9143], ["O", 0.0632, 0.7255, 0.4849], ["O", 0.2558, 0.2186, 0.2018], ["O", 0.6748, 0.926, 0.2528], ["O", 0.617, 0.2996, 0.7132], ["Ge", 0.3489, 0.4096, 0.9854], ["Ga", 0.8668, 0.6322, 0.2916], ["O", 0.2579, 0.7479, 0.114], ["O", 0.6406, 0.3409, 0.9681], ["O", 0.0136, 0.4122, 0.9567], ["O", 0.8871, 0.7911, 0.3184], ["O", 0.1538, 0.4422, 0.1467], ["Ga", 0.3447, 0.8707, 0.0782], ["Ge", 0.5895, 0.4247, 0.076], ["O", 0.5735, 0.625, 0.5754], ["O", 0.6586, 0.5197, 0.7828], ["O", 0.2187, 0.7808, 0.3564], ["O", 0.4191, 0.4534, 0.5214], ["O", 0.3125, 0.8357, 0.9102], ["Ge", 0.435, 0.8299, 0.8163], ["O", 0.854, 0.9273, 0.0912], ["O", 0.4798, 0.1759, 0.8699], ["Ga", 0.5535, 0.3146, 0.8502], ["Ga", 0.0523, 0.8, 0.3417], ["Ga", 0.1869, 0.038, 0.4282], ["O", 0.4803, 0.6934, 0.8154], ["O", 0.3187, 0.2942, 0.7396], ["O", 0.8653, 0.4983, 0.7503], ["O", 0.4398, 0.8564, 0.2063], ["O", 0.5814, 0.5128, 0.362], ["O", 0.7717, 0.6276, 0.1736], ["Ga", 0.626, 0.143, 0.6863], ["Ge", 0.6601, 0.7427, 0.5856], ["Ga", 0.9071, 0.1889, 0.6537], ["Ge", 0.1174, 0.7586, 0.0804], ["O", 0.8761, 0.8523, 0.5438], ["O", 0.934, 0.2354, 0.5096], ["O", 0.7532, 0.4182, 0.5537], ["Ge", 0.0527, 0.3021, 0.4582], ["O", 0.8578, 0.6274, 0.4784], ["O", 0.3086, 0.0177, 0.0749], ["O", 0.1026, 0.4524, 0.7424], ["O", 0.6743, 0.3914, 0.1818], ["O", 0.9966, 0.6661, 0.6881], ["O", 0.4516, 0.9102, 0.419], ["O", 0.091, 0.8478, 0.9654], ["Ga", 0.1217, 0.0572, 0.7043], ["Ga", 0.1763, 0.318, 0.697], ["Ga", 0.3537, 0.0199, 0.6674], ["Ge", 0.7095, 0.9265, 0.1065], ["O", 0.685, 0.0841, 0.8092], ["O", 0.0603, 0.8499, 0.1866], ["O", 0.0186, 0.1183, 0.1668], ["O", 0.1179, 0.173, 0.3986], ["O", 0.371, 0.8704, 0.6908], ["O", 0.7798, 0.7079, 0.667], ["O", 0.2224, 0.5835, 0.5929], ["Ga", 0.2726, 0.4502, 0.5034], ["Ga", 0.684, 0.4032, 0.3312], ["O", 0.0783, 0.2074, 0.733], ["O", 0.0603, 0.9472, 0.4122], ["Ga", 0.2119, 0.6631, 0.4536], ["Ge", 0.1757, 0.8237, 0.8472], ["Ge", 0.8649, 0.4775, 0.4848], ["Ge", 0.1253, 0.5977, 0.7043], ["O", 0.9736, 0.0488, 0.6414], ["O", 0.8059, 0.6692, 0.9318], ["O", 0.8332, 0.0273, 0.4055], ["O", 0.4951, 0.0713, 0.6262]]}, "structure_after_r2scan": {"lattice_angstrom": [[11.852, 0.038, -0.305], [0.038, 11.655, -0.126], [-0.305, -0.126, 12.316]], "sites_fractional": [["O", 0.2513, 0.5056, 0.9721], ["Ge", 0.3176, 0.0922, 0.2033], ["O", 0.9983, 0.4408, 0.5099], ["Ga", 0.9701, 0.4105, 0.8113], ["Ga", 0.7445, 0.4057, 0.7035], ["O", 0.6056, 0.0563, 0.4321], ["O", 0.2963, 0.2678, 0.959], ["Ga", 0.1027, 0.2141, 0.2456], ["Ga", 0.7691, 0.8766, 0.3755], ["O", 0.3899, 0.6724, 0.4268], ["O", 0.0187, 0.6233, 0.281], ["O", 0.1217, 0.9084, 0.7552], ["O", 0.4551, 0.4082, 0.0928], ["O", 0.6053, 0.5663, 0.0103], ["Ge", 0.3397, 0.1987, 0.841], ["O", 0.8714, 0.2999, 0.747], ["O", 0.7523, 0.1464, 0.5911], ["Ga", 0.9693, 0.9764, 0.1567], ["O", 0.2628, 0.0018, 0.3044], ["O", 0.5841, 0.8605, 0.6442], ["O", 0.041, 0.3474, 0.3171], ["Ge", 0.7282, 0.1413, 0.4464], ["O", 0.1842, 0.3305, 0.5422], ["Ga", 0.5215, 0.9837, 0.2987], ["O", 0.8164, 0.4876, 0.348], ["O", 0.6392, 0.7934, 0.0765], ["Ga", 0.9497, 0.9914, 0.5003], ["Ga", 0.5402, 0.563, 0.8624], ["O", 0.0506, 0.6267, 0.0393], ["Ge", 0.949, 0.7275, 0.5625], ["O", 0.2821, 0.0726, 0.7849], ["Ga", 0.1001, 0.4902, 0.2813], ["Ge", 0.1155, 0.4909, 0.0264], ["O", 0.663, 0.8158, 0.4582], ["O", 0.631, 0.0422, 0.0537], ["Ga", 0.5495, 0.9487, 0.5276], ["O", 0.4604, 0.11, 0.2383], ["O", 0.5318, 0.9078, 0.8843], ["O", 0.715, 0.261, 0.372], ["O", 0.2109, 0.5192, 0.3887], ["Ge", 0.4961, 0.5657, 0.4637], ["O", 0.2266, 0.0359, 0.5743], ["Ge", 0.7178, 0.6721, 0.0438], ["O", 0.4543, 0.4289, 0.8738], ["Ga", 0.3636, 0.8065, 0.3335], ["O", 0.1962, 0.6794, 0.8155], ["Ga", 0.7786, 0.6336, 0.7938], ["Ga", 0.5976, 0.0441, 0.9088], ["O", 0.0692, 0.7249, 0.481], ["O", 0.2433, 0.2206, 0.1985], ["O", 0.6681, 0.9329, 0.2585], ["O", 0.621, 0.3017, 0.7147], ["Ge", 0.3577, 0.4044, 0.9826], ["Ga", 0.8623, 0.6258, 0.2791], ["O", 0.2545, 0.7425, 0.1164], ["O", 0.656, 0.3365, 0.9669], ["O", 0.0254, 0.4032, 0.9479], ["O", 0.8765, 0.7834, 0.3173], ["O", 0.1427, 0.4342, 0.1527], ["Ga", 0.3412, 0.8657, 0.0852], ["Ge", 0.6019, 0.4194, 0.0708], ["O", 0.5873, 0.6215, 0.5676], ["O", 0.6591, 0.5241, 0.7818], ["O", 0.2142, 0.7768, 0.3533], ["O", 0.4245, 0.452, 0.5209], ["O", 0.3208, 0.842, 0.9195], ["Ge", 0.4322, 0.8243, 0.8194], ["O", 0.8404, 0.9201, 0.1022], ["O", 0.4861, 0.1727, 0.8665], ["Ga", 0.5665, 0.309, 0.8493], ["Ga", 0.0484, 0.7911, 0.3365], ["Ga", 0.1862, 0.0337, 0.424], ["O", 0.4624, 0.6805, 0.8133], ["O", 0.3232, 0.2969, 0.7358], ["O", 0.8674, 0.5121, 0.7567], ["O", 0.4366, 0.8536, 0.2123], ["O", 0.5696, 0.5122, 0.3561], ["O", 0.7913, 0.6081, 0.1485], ["Ga", 0.6319, 0.1414, 0.685], ["Ge", 0.6627, 0.7489, 0.5884], ["Ga", 0.918, 0.191, 0.6514], ["Ge", 0.1129, 0.7566, 0.0795], ["O", 0.8821, 0.8563, 0.5344], ["O", 0.9418, 0.2191, 0.5069], ["O", 0.7536, 0.4176, 0.5561], ["Ge", 0.0503, 0.3011, 0.4574], ["O", 0.8518, 0.6335, 0.499], ["O", 0.2978, 0.0134, 0.0805], ["O", 0.1079, 0.4577, 0.7402], ["O", 0.6816, 0.3894, 0.1824], ["O", 0.0098, 0.6771, 0.6842], ["O", 0.4445, 0.916, 0.4169], ["O", 0.093, 0.8459, 0.9669], ["Ga", 0.1277, 0.0514, 0.6994], ["Ga", 0.1785, 0.3213, 0.6927], ["Ga", 0.3588, 0.0125, 0.6621], ["Ge", 0.696, 0.9275, 0.1167], ["O", 0.6912, 0.0918, 0.8115], ["O", 0.0512, 0.8424, 0.1843], ["O", 0.0033, 0.1193, 0.1754], ["O", 0.1239, 0.176, 0.3959], ["O", 0.3597, 0.8631, 0.6995], ["O", 0.7778, 0.7282, 0.6792], ["O", 0.2298, 0.5861, 0.5958], ["Ga", 0.276, 0.4483, 0.5085], ["Ga", 0.6763, 0.405, 0.3267], ["O", 0.0831, 0.2077, 0.7232], ["O", 0.0539, 0.9471, 0.4022], ["Ga", 0.2204, 0.6658, 0.4576], ["Ge", 0.1796, 0.8256, 0.8561], ["Ge", 0.8582, 0.4839, 0.4898], ["Ge", 0.1374, 0.6033, 0.7043], ["O", 0.9767, 0.0428, 0.6388], ["O", 0.7879, 0.6956, 0.9277], ["O", 0.8265, 0.0299, 0.4065], ["O", 0.4952, 0.0729, 0.6241]]}, "run_times": ["r²SCAN and HSE06 on the channel's crystal in our DFT code (4 atoms): 11 s on 16 vCPUs (Intel Xeon).", "melt, quench and vibrations of the glass with PET-MAD, 6 runs (116 atoms): 2,116 to 2,447 s each on 4 vCPUs (AMD EPYC).", "r²SCAN relaxation of the glass in our DFT code, 6 runs (116 atoms): 174 to 456 s each on 16 vCPUs (AMD EPYC, Intel Xeon).", "levels of the glass in our DFT code, once with HSE06 and twice with dielectric-dependent PBE0, 6 runs (116 atoms): 401 to 1,393 s each on 16 vCPUs (AMD EPYC).", "melt and quench of the insulator on the channel with PET-MAD, 10 runs (304 atoms): 1,415 to 4,714 s each on 16 vCPUs (AMD EPYC).", "r²SCAN relaxation of the stack in our DFT code, 10 runs (394 atoms): 307 to 777 s each on 16 vCPUs (AMD EPYC, Intel Xeon)."]}